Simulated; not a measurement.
{"formula": "Ti2CrNiIr2Al2", "space_group": "P-4m2", "property": "magnetic ground state among collinear orders", "method": {"name": "r²SCAN", "program": "dft", "known_error": "On metals of V to Ni other than oxides and halides in our tests, it told rightly whether a magnet has a net moment or is an antiferromagnet in 82 of 96, made strong magnets' net moments 14% too large on average, and gave moments to 13 of 22 that have no magnetic order. Its competing phases and elements may have used one too. Put on one zero, their energies agreed within 0.13 meV per atom in nine of ten, but about one magnetic run in fifty ended in another state."}, "notes": ["The moments are spins alone, and a site's is that within a sphere whose radius is about 0.4 of its atom's shortest bond.", "A label such as Ir2 counts that element's sites, in the structure's order.", "The values with spin–orbit coupling rest on a further run, with no atom moved and the spins started along c. All the others leave it out.", "Moments that are too large can reverse the polarisation's sign, as they do in iron.", "In our tests r²SCAN made most magnetic metals' net moments too large, a few by over half. A weak moment can be several times too large, and even a large one may not be real."], "caution": "Some of these results are doubtful; see the notes after them.", "structure": {"cell": {"a": 4.263, "c": 6.046}, "sites": [["Ti", "2g", 0, 0.5, 0.251], ["Cr", "1a", 0, 0, 0], ["Ni", "1c", 0.5, 0.5, 0.5], ["Ir", "1b", 0.5, 0.5, 0], ["Ir", "1d", 0, 0, 0.5], ["Al", "2g", 0, 0.5, 0.7436]], "relaxed_in": "r²SCAN", "starting_structure": "a calculated one from the Open Quantum Materials Database"}, "values": {"magnetic_order": "ferrimagnetic", "kind_of_order_is_decided_in_this_method": true, "net_moment_μB_per_formula_unit": 0.96, "magnetisation_T": 0.1, "site_moments_μB": {"Ti": -0.28, "Cr": 2.18, "Ni": -0.61, "Ir2": -0.03}, "spin_polarisation_at_fermi_level_percent": -2, "with_spin_orbit": {"sizes_of_spin_moments_μB": {"Ti": 0.28, "Cr": 2.17, "Ni": 0.61}, "net_spin_moment_μB_per_formula_unit": 0.94}, "without_it_on_the_same_k_points": {"sizes_of_spin_moments_μB": {"Ti": 0.29, "Cr": 2.18, "Ni": 0.61}, "net_spin_moment_μB_per_formula_unit": 0.93}, "list_of_orders": [{"order": "parallel spins on Cr with Ni opposed", "energy_meV_per_magnetic_atom": 0}, {"order": "spins opposed in none of the Cr–Cr pairs at 4.26 Å and half at 6.05 Å", "energy_meV_per_magnetic_atom": 19.9}, {"order": "spins opposed in none of the Cr–Cr pairs at 4.26 Å and all at 6.05 Å", "energy_meV_per_magnetic_atom": 40}, {"order": "spins opposed in half of the Cr–Cr pairs at 4.26 Å and all at 6.05 Å", "energy_meV_per_magnetic_atom": 65}, {"order": "spins opposed in all of the Cr–Cr pairs at 4.26 Å and all at 6.05 Å", "energy_meV_per_magnetic_atom": 74}]}, "ground_state": {"method": "r²SCAN", "program": "dft", "energy_above_hull_meV_per_atom": 0}, "notes_on_the_results": {"notes": ["By their coarse meshes of k-points, the list's energies can be several meV off.", "The polarisation is averaged over about 0.1 eV, and is negative since it favours the minority spin.", "Spins are opposed in all of the Cr–Ni pairs at 4.27 Å and in none of the Cr–Cr pairs at 6.03 Å.", "This is the lowest state found from nine collinear starts. The list's distances and energies, per Cr or Ni atom, are from rougher runs with fewer k-points, on the structure relaxed from parallel spins. With the two compared states relaxed and with the full k-points, the best other state of short period whose large spins aren't parallel (spins opposed in none of the pairs at 4.26 Å and all at 6.05 Å) lies 38 meV per Cr or Ni atom higher. An order that turns over less often, as with two layers up and two down, or unevenly, as with one spin in four, lies closer to parallel spins, at +17.7 meV per Cr or Ni atom with the full k-points, but isn't counted as the best other state. The list leaves out further states, from +75 up."]}}